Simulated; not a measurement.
{"formula": "RbCrUO6(NO3)", "space_group": "P2_1/c", "property": "electric field gradients and quadrupole couplings", "method": {"name": "r²SCAN", "program": "dft", "known_error": "In our tests on 74 crystals, 83 quadrupole couplings of various elements lay typically 10% from the measured ones, and within 25% four times in five, though small ones can be far off."}, "notes": ["The gradients are for atoms at rest. Vzz is the tensor's principal value of largest size. A coupling is the size of eQVzz/h, for the isotope's tabulated quadrupole moment Q (Stone, IAEA, INDC(NDS)-0833, 2021). A site's number counts its element's sites in the structure's order. The gradients are calculated with harder PAW data than usual, which can change the gradients at elements other than U by about a tenth.", "Spin–orbit coupling is left out, which can move the gradients at and beside U. In our tests it moved some heavy elements' by next to nothing, and Bi's in Bi₂Se₃ by over half.", "The remaining notes are on the crystal's structure and ground state.", "Where empty 5f levels set the gap, that in r²SCAN can be far narrower than a hybrid functional's, and we haven't tested it against measurement.", "With spin–orbit coupling a gap in r²SCAN is usually too narrow, so it needn't be nearer the real one than the gap without."], "caution": "Some of these results are doubtful; see the notes after them.", "structure": {"cell": {"a": 10.018, "b": 7.366, "c": 14.31, "beta": 122.61}, "sites": [["Rb", "4e", 0.1747, 0.0657, 0.1812], ["Cr", "4e", 0.3652, 0.5719, 0.3173], ["U", "4e", 0.326, 0.7031, 0.047], ["N", "4e", 0.1354, 0.1275, 0.4404], ["O", "4e", 0.053, 0.2412, 0.8948], ["O", "4e", 0.1443, 0.6729, 0.4857], ["O", "4e", 0.1799, 0.0209, 0.3921], ["O", "4e", 0.1844, 0.0856, 0.5405], ["O", "4e", 0.2325, 0.0783, 0.7776], ["O", "4e", 0.33, 0.6954, 0.2089], ["O", "4e", 0.3634, 0.7059, 0.4093], ["O", "4e", 0.459, 0.5284, 0.6265], ["O", "4e", 0.4934, 0.0787, 0.3871]], "relaxed_in": "r²SCAN", "starting_structure": "a calculated one from the Materials Project"}, "values": {"sites": {"Rb": {"Vzz_1e21_V_per_m2": 3.14, "asymmetry": 0.63, "isotope": "87Rb", "quadrupole_coupling_size_MHz": 10.1, "highest_NQR_line_MHz": 5.39}, "Cr": {"Vzz_1e21_V_per_m2": -1.11, "asymmetry": 0.88, "isotope": "53Cr", "quadrupole_coupling_size_MHz": 4.01, "highest_NQR_line_MHz": 2.25}, "U": {"Vzz_1e21_V_per_m2": 98.3, "asymmetry": 0.16, "Vzz_axis": "towards a neighbouring O"}, "N": {"Vzz_1e21_V_per_m2": 0.62, "asymmetry": 0.12, "isotope": "14N", "quadrupole_coupling_size_MHz": 0.307, "highest_NQR_line_MHz": 0.24}, "O1": {"Vzz_1e21_V_per_m2": -20.5, "asymmetry": 0.86, "isotope": "17O", "quadrupole_coupling_size_MHz": 12.7, "highest_NQR_line_MHz": 3.44}, "O2": {"Vzz_1e21_V_per_m2": 0.67, "asymmetry": 0.9, "isotope": "17O", "quadrupole_coupling_size_MHz": 0.416, "highest_NQR_line_MHz": 0.112}, "O3": {"Vzz_1e21_V_per_m2": 20.9, "asymmetry": 0.5, "isotope": "17O", "quadrupole_coupling_size_MHz": 12.9, "highest_NQR_line_MHz": 3.71}, "O4": {"Vzz_1e21_V_per_m2": 21.0, "asymmetry": 0.5, "isotope": "17O", "quadrupole_coupling_size_MHz": 13.0, "highest_NQR_line_MHz": 3.72}, "O5": {"Vzz_1e21_V_per_m2": 1.47, "asymmetry": 0.6, "isotope": "17O", "quadrupole_coupling_size_MHz": 0.907, "highest_NQR_line_MHz": 0.256}, "O6": {"Vzz_1e21_V_per_m2": 4.45, "asymmetry": 0.62, "isotope": "17O", "quadrupole_coupling_size_MHz": 2.75, "highest_NQR_line_MHz": 0.775}, "O7": {"Vzz_1e21_V_per_m2": 4.5, "asymmetry": 0.87, "isotope": "17O", "quadrupole_coupling_size_MHz": 2.79, "highest_NQR_line_MHz": 0.753}, "O8": {"Vzz_1e21_V_per_m2": 4.1, "asymmetry": 0.78, "isotope": "17O", "quadrupole_coupling_size_MHz": 2.54, "highest_NQR_line_MHz": 0.696}, "O9": {"Vzz_1e21_V_per_m2": 0.8, "asymmetry": 0.67, "isotope": "17O", "quadrupole_coupling_size_MHz": 0.494, "highest_NQR_line_MHz": 0.138}}}, "ground_state": {"method": "r²SCAN", "program": "dft", "energy_above_hull_meV_per_atom": 0, "magnetic_order": "none"}, "notes_on_the_results": {"notes": ["Where the asymmetry is near 1, Vzz's sign and axis say little.", "The remaining notes are on the crystal's structure and ground state.", "The ground state's band edges weren't searched for again with spin–orbit coupling, so its gap with that may be too wide."]}, "run_times": {"this_property": ["r²SCAN single point with electric field gradients (52 atoms, 48 k-points, 800 eV cutoff): 3.8 min on 16 vCPUs (AMD EPYC)."]}}